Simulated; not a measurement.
{"formula": "LaIrGa2Al4", "space_group": "P4/mmm", "property": "optical response and colour of a metal", "method": {"name": "r²SCAN", "program": "dft", "known_error": "In our tests on 21 metals, its reflectance near 633 nm missed the measured one by 4 percentage points in the median, but by 19 to 28 in copper, TiN and AuAl₂, and in an earlier test by 38 in VN."}, "notes": ["The spectrum is that of independent particles, without local fields or spin–orbit coupling. The free electrons' damping isn't calculated, but taken as 0.1 eV. The transitions between bands are smeared by 0.1 eV, and their lifetimes, which would smooth peaks and dips, are left out.", "A reflectance is a flat surface's at normal incidence, and the colour is that of its mirror reflection in daylight. They and ε are means over polarisations. The film is free-standing and has that mean ε, and the sunlight is AM1.5G. The sphere is far smaller than the wavelength, and a value for a range is a mean over photon energy.", "r²SCAN misplaces the f levels of La, so the transitions from or to them are unreliable.", "The lowest plasmon is taken as the first energy at which ε₁ rises through zero with an ε₂ under 2, or under 5 if that zero is sharp. The strongest peak of energy loss can lie far higher. Over 8 eV ε₁ often grazes zero, so the plasmon can be many eV wide, and another zero could have counted. Its energy hasn't been tested against measurement."], "values": {"unscreened_plasma_energy_of_free_electrons_eV": 4.63, "least_unscreened_plasma_energy_over_polarisations_eV": 4.0, "polarisation_of_plasmon_and_onset": "across c", "lowest_plasmon_eV": 14.87, "interband_onset_eV": null, "reflectance_percent": {"450 nm": 50, "550 nm": 50, "633 nm": 52, "650 nm": 53}, "permittivity_at_633_nm": {"ε1": -1.2, "ε2": 17}, "interband_ε2": {"0.5 eV": 73, "0.75 eV": 48, "1 eV": 35, "1.25 eV": 24, "1.5 eV": 18, "2 eV": 16, "3 eV": 14, "5 eV": 9.4}, "plasmonic_quality_−ε1/ε2_at_633_nm": 0.07, "colour_CIELAB": {"L*": 76, "a*": 2, "b*": 1, "C*": 2}, "sunlight_absorbed_by_an_opaque_piece_percent": 41, "daylight_through_a_10_nm_film_percent": 28, "width_of_hyperbolic_range_eV": 0.0, "absorption_of_a_small_sphere_in_water_um2_per_um3": {"400 to 700 nm": 16, "700 to 1350 nm": 6.1}, "mean_interband_ε2_from_800_to_2500_nm": 37}, "structure": {"cell": {"a": 4.259, "c": 8.279}, "sites": [["La", "1a", 0, 0, 0], ["Ir", "1b", 0, 0, 0.5], ["Ga", "2h", 0.5, 0.5, 0.1472], ["Al", "4i", 0, 0.5, 0.3353]], "relaxed_in": "r²SCAN", "starting_structure": "a guess, made by putting other elements into another crystal's structure, and relaxing or resizing it with learned potentials"}, "ground_state": {"method": "r²SCAN", "program": "dft", "energy_above_hull_meV_per_atom": 0, "magnetic_order": "none"}, "notes_on_the_results": {"notes": ["The free electrons' plasma energy is 4.63 eV (4.9 across c and 4.0 along c). The plasmon is given for light polarised across c, where the crystal conducts best. That polarisation's ε₁ first rises through zero at 2.28 eV, but with an ε₂ of 16 that is too damped to count as a plasmon. The lowest zero that is sharp, or has little loss, is the plasmon at 14.87 eV.", "For light polarised across c, the ε₂ of the transitions between bands is already over 1 at 0.3 eV, the lowest energy that is looked at, so no onset is given. A clear window, in which it stays under 1 just above the plasmon, is looked for only where the plasmon lies under 5 eV.", "At 633 nm, by axis, ε is −2.4 + 16i across c and 1.3 + 18i along c. Depending on the polarisation, it reflects 54% across c and 50% along c, a contrast of 3 points by the unrounded values.", "The absorption of a small sphere of it in water has no strong, clear peak between 0.5 and 5 eV, but rises to 56 μm² per μm³ by 5 eV. The sphere's plasmon needs ε₁ near −3.5 and a small ε₂.", "From 2.52 eV to 3.29 eV, ε₁ is negative for one polarisation and positive for another, and that is the widest of several such stretches. But to count as hyperbolic it has to be larger in size than ε₂ in both, and no such range is 0.05 eV wide. Within that stretch it comes nearest at 3.00 eV, where ε is −1.5 + 14i across c and 2.7 + 13i along c."]}, "run_times": {"this_property": ["r²SCAN single point with independent-particle optics (8 atoms, 384 k-points, 62 empty bands): 6.1 min on 4 vCPUs (AMD EPYC)."]}}